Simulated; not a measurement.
{"formula": "ZrTiBi", "space_group": "I4/mmm", "property": "relaxed structure and formation energy", "method": {"name": "r²SCAN", "program": "dft", "known_error": "On compounds other than oxides and halides in our tests, it missed measured formation enthalpies by 0.06 eV per atom and volumes by 1.6% on average. Its competing phases and elements may have used one too. Put on one zero, their energies agreed within 0.13 meV per atom in nine of ten, but about one magnetic run in fifty ended in another state."}, "notes": ["A learned potential took the relaxation's first steps, and DFT finished it. No distortion of lower symmetry was looked for, except any that an order of spins or orbitals brings, so the crystal may be unstable against one.", "The hull is built from a list of measured and predicted phases of these elements, in the same method. Most of those were relaxed by a learned potential and then loosely by DFT, which in a few left the potential's cell as it was.", "In our tests the cohesive energies of 22 transition metals missed by 0.4 eV per atom on average, and a compound carries its elements' errors in proportion.", "Without spin–orbit coupling, which lowers free atoms of Tl, Pb, Bi and Po, the cohesive energy is too high.", "The states at the Fermi level are averaged over about 0.1 eV.", "The formation energy is relative to ω-Zr (lower in r²SCAN than its usual form), ω-Ti (lower in r²SCAN than its usual form) and rhombohedral Bi.", "Our list of phases has no other structure of this formula, so none was compared."], "caution": "Some of these results are doubtful; see the notes after them.", "values": {"formation_energy_eV_per_atom": -0.362, "energy_above_hull_meV_per_atom": 9, "cohesive_energy_eV_per_atom": 4.58, "band_gap_eV": 0.0, "states_at_fermi_level_per_eV_per_atom": 0.47, "unenhanced_sommerfeld_coefficient_mJ_per_K2_per_mol_of_atoms": 1.1, "density_g_per_cm3": 8.76, "volume_Å3_per_atom": 22.0, "magnetic_order": "antiferromagnetic", "kind_of_order_is_decided_in_this_method": true, "net_moment_μB_per_formula_unit": 0.0, "formation_energy_with_spin_orbit_eV_per_atom": -0.328, "band_gap_with_spin_orbit_eV": 0.0, "states_at_fermi_level_with_spin_orbit_per_eV_per_atom": 0.44, "dimensions_of_bonding": 3, "is_polar": false, "nearest_neighbours_Å": {"Ti–Ti": 2.9, "Ti–Bi": 2.93, "Zr–Bi": 2.98}, "neighbours": {"Zr": "5 Bi (4 at 2.98 and 1 at 3.00 Å), 4 Ti at 3.44 Å and 4 Zr at 3.72 Å", "Ti": "4 Ti at 2.90 Å, 4 Bi at 2.93 Å and 4 Zr at 3.44 Å [distorted cuboctahedron]", "Bi": "4 Ti at 2.93 Å and 5 Zr (4 at 2.98 and 1 at 3.00 Å)"}, "lowest_mixture_of_other_formulas": [{"formula": "ZrTi2Bi", "space_group": "Cmcm", "share_of_atoms": 0.667, "formation_energy_eV_per_atom": -0.318, "structure_is_from": "Alexandria"}, {"formula": "ZrBi", "space_group": "Cmcm", "share_of_atoms": 0.333, "formation_energy_eV_per_atom": -0.477, "structure_is_from": "the Materials Project"}], "energy_above_that_mixture_meV_per_atom": 9}, "structure": {"cell": {"a": 4.101, "c": 15.692}, "sites": [["Zr", "4e", 0, 0, 0.1757], ["Ti", "4c", 0, 0.5, 0], ["Bi", "4e", 0, 0, 0.367]], "relaxed_in": "r²SCAN", "before_relaxation": {"source": "a calculated one from the Open Quantum Materials Database", "space_group": "I4/mmm", "cell": {"a": 4.045, "c": 15.989}, "sites": [["Zr", "4e", 0, 0, 0.1799], ["Ti", "4c", 0, 0.5, 0], ["Bi", "4e", 0, 0, 0.3698]]}}, "notes_on_the_results": {"notes": ["The values with spin–orbit coupling rest on a further run, with no atom moved and the spins started along c. All the others leave it out. In our tests on four compounds of Pb, formation energies lay 0.12 eV per atom below measured enthalpies on average without the coupling, and 0.03 below with it. The coupling's change in the states at the Fermi level is only rough, above all near a band's edge, since its tetrahedra aren't corrected for the bands' curvature.", "The relaxed crystal is itself among the listed phases, one built by analogy with a form of ZrTiAs.", "Only some starts reach its moments, and DFT often gives such a metal moments that the real one lacks, so this one's may not be real.", "In its magnetic order, a distortion strains the crystal by up to 0.4%, which is averaged out in the structure that is given."]}, "run_times": {"relaxation_and_ground_state": ["The learned potential PET-MAD, first guess at the structure, which DFT may not use (6 atoms): 11 s on 4 vCPUs (Intel Xeon).", "r²SCAN single point, 20 runs: from 8 s (6 atoms, 400 k-points, light settings) to 27 s (12 atoms, 196 k-points, spin-polarised, light settings) on 4 vCPUs (AMD EPYC), summing to 5.7 min.", "r²SCAN single point, 8 runs (spin-polarised): from 11 s (12 atoms, 200 k-points, light settings) to 38 s (12 atoms, 400 k-points) on 16 vCPUs (AMD EPYC), summing to 2.9 min.", "r²SCAN relaxation, 4 runs (spin-polarised): from 14 s (6 atoms, 400 k-points, 6 steps) to 28 s (12 atoms, 160 k-points, 4 steps) on 16 vCPUs (AMD EPYC), summing to 82 s.", "r²SCAN single point, 3 runs (spin-polarised, light settings): from 48 s to 98 s (both of those: 12 atoms, 288 k-points) on 16 vCPUs (AMD EPYC), summing to 3.7 min.", "r²SCAN relaxation (12 atoms, 160 k-points, spin-polarised, 6 steps): 7.5 min on 16 vCPUs (AMD EPYC).", "r²SCAN single point with band energies (12 atoms, 420 k-points, bands at 168 k-points, spin-polarised): 46 s on 16 vCPUs (AMD EPYC).", "r²SCAN single point with density of states (12 atoms, 72 k-points, 576-point k-mesh for the density of states, spin-polarised): 23 s on 16 vCPUs (AMD EPYC).", "r²SCAN+SOC single point with density of states (12 atoms, 72 k-points, 576-point k-mesh for the density of states): 4.5 min on 16 vCPUs (AMD EPYC).", "Together these used 6.0 vCPU-hours."]}}